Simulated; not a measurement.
{"formula": "Cd2Sn2AsP3", "space_group": "C2", "property": "phonon spectrum", "method": {"name": "harmonic phonons by finite displacements in r²SCAN+rVV10", "program": "The DFT code for the forces and phonopy 4.13 for the interpolation, with our own scripts for the force constants and sums", "known_error": "In our tests of r²SCAN on insulators without moments, the highest optical frequency at Γ, without any longitudinal shift, was typically 1.3% from the measured one (91 crystals) and the entropy at 298 K 1.2% (62), with nine in ten within about 6 and 4%, but one soft polar mode was 30% too low."}, "notes": ["The force constants are from frozen waves at 6 distinct wavevectors, on a superlattice that is at least 11 Å across.", "The LO–TO splitting is from Born charges and ε∞ found by perturbation theory with r²SCAN.", "The optical frequencies at Γ are without the shift of the longitudinal modes.", "The sums over the modes are given whether or not the crystal survives to each temperature, and leave out anharmonicity and thermal expansion.", "An instability between the calculated wavevectors could be missed, as could a weak one to a uniform strain.", "The Debye temperature is that of a Debye spectrum with the same mean frequency, and can lie far from the usual one, which rests on the sound waves.", "The dispersion's lines are in the reciprocal axes of the conventional cell, and run from Γ up to the wave that doubles the primitive cell. A point with * is interpolated, which is least sure for the lowest branches, and can make a real mode imaginary. At ζ = 0 the longitudinal modes have their shift for that direction.", "Wavevectors q are in the reciprocal axes of the conventional cell.", "The values leave out spin–orbit coupling."], "caution": "The crystal's structure or ground state is in some doubt; see the notes after the results.", "values": {"has_imaginary_modes": false, "highest_frequency_cm-1": 353, "optical_frequencies_at_gamma_cm-1": [52, 54, 71, 74, 87, 92, 142, 146, 171, 194, 216, 226, 277, 280, 284, 300, 308, 328, 329, 332, 342], "highest_longitudinal_frequency_at_gamma_cm-1": 353, "frequencies_at_zone_boundary_cm-1": {"q = (1/2, 1/2, 1/2)": [43, 46, 48, 49, 54, 57, 80, 82, 128, 130, 152, 157, 194, 218, 230, 278, 279, 285, 311, 314, 321, 332, 335, 339], "q = (1, 0, 0)": [45, 50, 52, 57, 59, 61, 61, 65, 113, 116, 158, 164, 197, 221, 233, 275, 288, 290, 313, 316, 316, 330, 339, 340], "q = (1, 0, 1/2)": [49, 53, 59, 63, 65, 76, 82, 87, 117, 119, 142, 145, 195, 216, 229, 264, 286, 289, 315, 321, 325, 326, 340, 345], "q = (1/2, 1/2, 0)": [50, 51, 58, 64, 68, 72, 86, 87, 114, 118, 142, 148, 191, 220, 227, 276, 279, 285, 308, 317, 327, 338, 339, 342], "q = (0, 0, 1/2)": [50, 52, 61, 61, 65, 74, 86, 87, 112, 119, 141, 148, 195, 215, 234, 264, 286, 293, 302, 323, 326, 330, 341, 342]}, "dispersion_cm-1": {"(ζ, 0, 0)": {"ζ = 0": [0, 0, 0, 52, 54, 71, 74, 87, 92, 142, 146, 171, 196, 216, 229, 277, 283, 296, 300, 308, 328, 329, 332, 350], "ζ = 1/4*": [11, 17, 30, 52, 56, 70, 72, 83, 88, 145, 149, 167, 196, 217, 229, 277, 283, 295, 302, 309, 327, 330, 332, 349], "ζ = 1/2*": [27, 30, 52, 56, 59, 67, 68, 75, 79, 150, 155, 157, 197, 218, 231, 276, 285, 294, 305, 311, 325, 331, 333, 347], "ζ = 3/4*": [40, 43, 52, 55, 61, 62, 67, 70, 90, 136, 156, 162, 197, 220, 232, 275, 286, 292, 310, 313, 321, 330, 336, 343], "ζ = 1": [45, 50, 52, 57, 59, 61, 61, 65, 113, 116, 158, 164, 197, 221, 233, 275, 288, 290, 313, 316, 316, 330, 339, 340]}, "(0, ζ, 0)": {"ζ = 0": [0, 0, 0, 52, 54, 71, 74, 87, 92, 143, 146, 171, 194, 219, 226, 280, 284, 284, 306, 308, 329, 331, 342, 343], "ζ = 1/4*": [30, 37, 53, 55, 60, 69, 75, 86, 92, 140, 142, 164, 193, 219, 226, 278, 282, 284, 308, 309, 331, 333, 342, 342], "ζ = 1/2*": [48, 54, 56, 58, 68, 79, 83, 87, 107, 130, 133, 152, 191, 220, 227, 275, 280, 285, 311, 313, 328, 338, 340, 340], "ζ = 3/4*": [49, 54, 56, 59, 66, 66, 71, 74, 116, 121, 145, 158, 194, 221, 230, 275, 285, 287, 313, 315, 321, 335, 339, 339], "ζ = 1": [45, 50, 52, 57, 59, 61, 61, 65, 113, 116, 158, 164, 197, 221, 233, 275, 288, 290, 313, 316, 316, 330, 339, 340]}, "(0, 0, ζ)": {"ζ = 0": [0, 0, 0, 52, 54, 71, 74, 87, 92, 142, 147, 171, 194, 216, 230, 277, 281, 290, 300, 323, 328, 332, 332, 342], "ζ = 1/8*": [17, 23, 34, 55, 56, 69, 73, 86, 90, 142, 147, 168, 194, 216, 231, 274, 283, 290, 301, 322, 328, 330, 335, 342], "ζ = 1/4*": [32, 42, 57, 58, 65, 66, 72, 84, 88, 140, 145, 160, 195, 216, 232, 269, 287, 288, 303, 322, 328, 329, 338, 342], "ζ = 3/8*": [43, 54, 57, 60, 66, 74, 85, 86, 94, 132, 142, 151, 195, 216, 233, 265, 286, 291, 303, 323, 327, 330, 340, 342], "ζ = 1/2": [50, 52, 61, 61, 65, 74, 86, 87, 112, 119, 141, 148, 195, 215, 234, 264, 286, 293, 302, 323, 326, 330, 341, 342]}}, "density_of_states": {"bin_width_cm-1": 20, "percent_of_modes": [0, 2, 15, 12, 6, 2, 5, 8, 0, 4, 4, 4, 0, 5, 8, 8, 14, 4]}, "mean_frequency_cm-1": 186, "mean_frequency_by_element_cm-1": {"Cd": 99, "Sn": 135, "As": 173, "P": 284}, "debye_temperature_of_the_mean_frequency_K": 358, "widest_gap_cm-1": 30, "branch_groups": [{"branches": 12, "range_cm-1": [0, 171], "kinetic_energy_percent": {"Cd": 45, "Sn": 39}}, {"branches": 1, "range_cm-1": [191, 199], "kinetic_energy_percent": {"As": 74, "Cd": 23}}, {"branches": 2, "range_cm-1": [215, 234], "kinetic_energy_percent": {"As": 66, "Sn": 27}}, {"branches": 9, "range_cm-1": [264, 353], "kinetic_energy_percent": {"P": 88}}], "zero_point_energy_meV_per_atom": 34.7, "vibrational_free_energy_meV_per_atom": {"50 K": 34, "100 K": 29, "200 K": 8, "298 K": -22, "600 K": -159, "1000 K": -399}, "vibrational_entropy_J_per_K_mol_atoms": {"50 K": 5.5, "100 K": 13.2, "200 K": 25.6, "298 K": 34.4, "600 K": 51.0, "1000 K": 63.6}, "isochoric_heat_capacity_J_per_K_mol_atoms": {"50 K": 8.2, "100 K": 14.5, "200 K": 20.8, "298 K": 22.9, "600 K": 24.4, "1000 K": 24.7}, "isochoric_specific_heat_at_298_K_J_per_g_K": 0.291, "mean_on_site_force_constant_N_per_m": {"Cd": 93, "Sn": 180, "As": 153, "P": 158}, "rms_displacement_along_one_axis_at_298_K_Å": {"Cd": 0.126, "Sn": 0.101, "As": 0.105, "P": 0.104}, "rms_displacement_along_one_axis_at_0_K_Å": {"Cd": 0.046, "Sn": 0.039, "As": 0.043, "P": 0.05}, "rms_displacement_by_axis_at_298_K_Å": {"Cd": {"a": 0.127, "b": 0.126, "c": 0.124}, "Sn": {"a": 0.097, "b": 0.104, "c": 0.102}, "As": {"a": 0.11, "b": 0.104, "c": 0.105}, "P": {"a": 0.102, "b": 0.104, "c": 0.103}}}, "structure": {"cell": {"a": 13.079, "b": 5.939, "c": 5.977, "beta": 116.97}, "sites": [["Cd", "4c", 0.1297, 0, 0.8697], ["Sn", "4c", 0.1256, 0.511, 0.3785], ["As", "2a", 0, 0.2561, 0], ["P", "2b", 0, 0.751, 0.5], ["P", "4c", 0.2505, 0.2596, 0.7409]], "relaxed_in": "r²SCAN+rVV10", "starting_structure": "a calculated one from the Open Quantum Materials Database"}, "ground_state": {"method": "r²SCAN+rVV10", "program": "dft", "energy_above_hull_meV_per_atom": 2, "magnetic_order": "none"}, "notes_on_the_results": {"notes": ["The zone's boundary is listed only where a wave doubles the cell. The softest mode there has 61% of its kinetic energy on Cd, 19% on As and 14% on Sn. Cd moves furthest.", "The remaining notes are on the crystal's structure and ground state.", "At its size, the gap in r²SCAN+rVV10 is typically 20 to 40% too narrow, by our tests, and can be under half the real one."]}, "run_times": {"this_property": ["r²SCAN+rVV10 single point, 114 runs: from 12 s (8 atoms, 256 k-points) to 38 s (16 atoms, 128 k-points) on 16 vCPUs (AMD EPYC), summing to 49 min.", "r²SCAN DFPT permittivity and Born charges with their ground state (8 atoms, 200 k-points, further k-points of its own for the field's response): 2.1 min on 16 vCPUs (AMD EPYC).", "phonopy, phonon spectrum and thermal properties from given force constants (8 atoms): 3 s on 4 vCPUs (AMD EPYC).", "phonopy, phonon density of states from given force constants (8 atoms): 2 s on 4 vCPUs (AMD EPYC).", "phonopy, phonon dispersion from given force constants (8 atoms): 1 s on 4 vCPUs (AMD EPYC).", "Together these used 14 vCPU-hours."]}}